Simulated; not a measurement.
{"formula": "HoNiSb", "space_group": "F-43m", "property": "relaxed structure and ground state", "method": {"name": "vdW-DF-cx", "program": "VASP 6.6.1", "in_general": "The crystal is relaxed with density functional theory in VASP, a plane-wave PAW code, using vdW-DF-cx, a nonlocal van der Waals functional, with spin. DFT starts from a learned potential's guess (PET-MAD or PET-OMat) where that lies near the starting structure, and from the starting structure too where the guess goes far. A few collinear magnetic orders are tried wherever a moment survives, and the relaxation keeps the starting symmetry unless such an order lowers it. All this is at 0 K, for perfectly ordered crystals, without zero-point energy, spin–orbit coupling or a Hubbard U. VASP gives the energies, forces and stresses, and our own optimiser moves the atoms and the cell, with the stress corrected for the finite cutoff.", "caveats": ["Holding 4f in the core can leave false steps in formation energy against La and Lu, which keep it in the valence. We haven't measured them in vdW-DF-cx. A frozen 4f shell overstates the lanthanides' contraction. In our r²SCAN tests against measured cells, insulators' volumes were typically 2% too large with Pr or Nd and 1 to 2% too small with Dy to Tm, against 0.5% too large with Y, La or Lu.", "Our PAW files hold the 4f electrons of Ho in the core, as those of a trivalent ion, so its 4f moments and levels are left out unless a method treats that shell by name."]}, "notes": ["Ho is calculated as trivalent, with its 4f electrons held in the core, so their moment and levels are left out.", "Holding 4f in the core can leave false steps in formation energy against La and Lu, which keep it in the valence. We haven't measured them in vdW-DF-cx. A frozen 4f shell overstates the lanthanides' contraction. In our r²SCAN tests against measured cells, insulators' volumes were typically 2% too large with Pr or Nd and 1 to 2% too small with Dy to Tm, against 0.5% too large with Y, La or Lu."], "structure": {"cell": {"a": 6.255}, "sites": [["Ho", "4a", 0, 0, 0], ["Ni", "4c", 0.25, 0.25, 0.25], ["Sb", "4b", 0.5, 0.5, 0.5]], "relaxed_in": "vdW-DF-cx", "starting_structure": "a measured one from the Crystallography Open Database", "before_relaxation": {"space_group": "F-43m", "cell": {"a": 6.29}, "sites": [["Ho", "4a", 0, 0, 0], ["Ni", "4c", 0.25, 0.25, 0.25], ["Sb", "4b", 0.5, 0.5, 0.5]]}}, "values": {"volume_Å3_per_atom": 20.39, "density_g_per_cm3": 9.38, "formation_energy_eV_per_atom": -0.944, "band_gap_eV": 0.29, "least_direct_gap_eV": 1.22, "magnetic_order_without_4f_moments": "none"}, "measured": ["Measured at an unlisted temperature: a = 6.290 Å (Proc. Rare Earth Res. Conf., 11th 2, 642, 1974; COD 1537832). The relaxed volume is 1.7% smaller."], "notes_on_the_results": {"notes": ["Relaxed HoNiSb: space group F-43m, 3 atoms in the primitive cell, 20.39 Å³ per atom, 9.38 g/cm³", "Neighbours: Ho has 4 Ni at 2.71 Å and 6 Sb at 3.13 Å. Ni has 4 Ho at 2.71 Å and 4 Sb at 2.71 Å. Sb has 4 Ni at 2.71 Å and 6 Ho at 3.13 Å.", "Formation energy: −0.944 eV per atom, from hcp Ho (space group P6_3/mmc), ferromagnetic fcc Ni (space group Fm-3m) and rhombohedral Sb (space group R-3m).", "Magnetism: no moments survive from a start with parallel spins. Ho's 4f moment is left out, since its 4f electrons are held in the core.", "Band gap (vdW-DF-cx): 0.29 eV, indirect, from Γ to X. The least direct gap is 1.22 eV, at a point near k = (0.17, 0.06, 0). Here k is in the reciprocal axes of the conventional cell."]}, "run_times": {"this_calculation": ["The learned potential PET-OMat, first guess at the structure, which DFT may not use (3 atoms): 7 s on 4 vCPUs (Intel Xeon).", "VASP, vdW-DF-cx single point, 5 runs (3 atoms): from 23 s (5×5×5 k-mesh, spin-polarised, light settings) to 57 s (5×5×5 k-mesh, light settings) on 16 vCPUs, summing to 2.7 min.", "The learned potential PET-OMat, finite-difference Hessian to precondition DFT's relaxation (3 atoms): 9 s on 4 vCPUs (AMD EPYC).", "VASP, vdW-DF-cx relaxation (3 atoms, 6×6×6 k-mesh, 4 steps): 84 s on 16 vCPUs (AMD EPYC).", "VASP, vdW-DF-cx single point with band energies (3 atoms, 7×7×7 k-mesh, bands at 99 k-points): 2.0 min on 16 vCPUs (AMD EPYC).", "Together these used 99 vCPU-minutes."]}}